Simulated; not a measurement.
{"formula": "Zr3O3N2", "space_group": "Cmcm", "property": "point defect", "of": {"defect": "Nb on Zr's site", "site": ["Zr", "8f", 0, 0.1434, 0.5577]}, "method": {"name": "HSE06 supercell at one k-point, with the atoms held where r²SCAN left them after a search in PBEsol, and corrected for its size", "program": "VASP 6.6.1, with our DFT code for the band gap and the permittivities, and pydefect 0.10.1 for the correction"}, "notes": ["VASP then ran HSE06 on five of the defect's structures and on the perfect cell, with the atoms held. Those are the states that were stable in r²SCAN or might become so, with any other spin that lay lowest in PBEsol but that neither of the two could hold, and the hybrid hasn't tested any other charge. The valence-band top is the perfect cell's highest level, moved by r²SCAN's step from its k-point to the true top, and the gap of 4.1 eV is HSE06's by our DFT code.", "Where Nb has a partly filled d or f shell, its levels are less sure, since its structures and spins come from semilocal functionals, and a hybrid too can misplace such a shell.", "Each charge's spin was chosen at a k-point that splits degenerate levels, and in PBEsol unless another came close there, so a higher one may be the true one. Only the nearest neighbours are listed, so longer bonds may be left out.", "The remaining notes are on the crystal's structure and ground state.", "The gap in r²SCAN is typically 20 to 30% too narrow, by our tests."], "caution": "Some of these results are doubtful; see the notes after them.", "values": {"host_band_gap_eV": 4.08, "stable_charges": [1, 0, -1], "transition_levels": [{"charges": "+1/0", "above_valence_band_eV": 3.19, "below_conduction_band_eV": 0.89}, {"charges": "0/-1", "above_valence_band_eV": 3.47, "below_conduction_band_eV": 0.61}]}, "structure": {"cell": {"a": 4.048, "b": 10.643, "c": 10.646}, "sites": [["Zr", "4c", 0, 0.1909, 0.25], ["Zr", "8f", 0, 0.1434, 0.5577], ["O", "4c", 0, 0.753, 0.25], ["O", "8f", 0, 0.0436, 0.1156], ["N", "8f", 0, 0.2987, 0.0789]], "relaxed_in": "r²SCAN", "starting_structure": "a calculated one from the Materials Project"}, "ground_state": {"method": "r²SCAN", "program": "our DFT code", "energy_above_hull_meV_per_atom": 7, "magnetic_order": "none"}, "notes_on_the_results": {"notes": ["Charges from +1 to −3 were calculated, in a supercell of 80 atoms whose images lie 10.6 Å apart. There, at one mean-value k-point, away from Γ, VASP relaxed 22 defect structures with PBEsol, and then, with r²SCAN, the best at each charge that the defect held. A relaxation stops, often at its first step in the second functional, once it is predicted to gain under 4 meV more in the first or 8 meV in the second, and that gain is counted. One that runs out of steps may have up to 50 meV left. The size correction (after Kumagai and Oba) uses a static permittivity of 13 to 25 by axis. Of two sites it is on the one that is lowest at a charge of +1, by 0.41 eV in PBEsol. Its other charges were started only there, and on another site its levels may differ.", "As the Fermi level rises through the gap, the defect's charge goes from +1 to 0, then −1. (+1/0) lies 3.19 eV above the valence-band top and 0.89 eV below the conduction-band bottom. (0/−1) lies 3.47 eV above the valence-band top and 0.61 eV below the conduction-band bottom.", "Counting from the valence-band top, the study from r²SCAN's energies, in the same gap, has (+1/0) at 3.27 eV; (0/−1) at 3.48 eV; (−1/−3) at 3.98 eV.", "At a charge of +1, it has 3 N at 2.03 to 2.08 Å and 3 O at 2.05 to 2.33 Å, where Zr had 3 O at 2.08 to 2.33 Å and 3 N at 2.13 to 2.20 Å. At a charge of 0, with one unpaired electron and 80% of the atoms' spin on one Nb, it has 3 O at 2.04 to 2.39 Å and 3 N at 2.10 to 2.15 Å, where Zr had 3 O at 2.08 to 2.33 Å and 3 N at 2.13 to 2.20 Å. At a charge of −1, with two unpaired electrons and 78% of the atoms' spin on one Nb, it has 3 O at 2.09 to 2.48 Å and 3 N at 2.11 to 2.29 Å, where Zr had 3 O at 2.08 to 2.33 Å and 3 N at 2.13 to 2.20 Å.", "HSE06 often makes so wide a gap too narrow, by a few tenths of an eV or, in the widest, by over 2 eV, so levels may lie further from one edge or both than is given, and one just inside the true gap may be missed.", "Another form of this crystal is 4 meV per atom lower, so this one may be unstable to a distortion that this supercell can't hold."], "on_the_method": {"known_error": "Twenty donors' levels were 0.13 eV from measured ones on average, but the eight deeper than 0.1 eV were 0.3 off and the worst 1.2."}}, "run_times": {"this_property": ["Our DFT code, r²SCAN single point (16 atoms, 48 k-points): 5 s on 4 vCPUs (AMD EPYC 9R45).", "Our DFT code, HSE06 single point with band energies (16 atoms, 24 k-points, bands at 2 k-points): 43 s on 16 vCPUs (Intel Xeon).", "Our DFT code, r²SCAN single point with band energies (16 atoms, 96 k-points, bands at 4 k-points): 10 s on 4 vCPUs (AMD EPYC 9R45).", "Our DFT code, r²SCAN DFPT Γ-point phonons, permittivity and Born charges with their ground state (16 atoms, 48 k-points, further k-points of its own for the field's response): 45 s on 16 vCPUs (AMD EPYC).", "pydefect, finite-size charge corrections, 27 runs: 2 to 3 s each on 4 vCPUs, summing to 64 s.", "Its runs, timed or not, include those on the perfect crystal, and the semilocal search for the defect's structures."]}}